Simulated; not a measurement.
{"formula": "K2TcI6", "space_group": "P2_1/c", "property": "a calculation that gave no result", "of": {"calculation": "magnetocrystalline anisotropy", "settings": {"functional": "r2SCAN", "self-consistent": false}}, "method": {"name": "magnetocrystalline anisotropy, for the crystal as relaxed in r²SCAN+rVV10", "program": "dft"}, "notes": ["The remaining notes are on the crystal's structure and ground state.", "Without a U, the gap in r²SCAN+rVV10 of a compound with moments on an open d shell can be several times too narrow.", "With spin–orbit coupling a gap in r²SCAN+rVV10 is usually too narrow, so it needn't be nearer the real one than the gap without.", "r²SCAN+rVV10 can choose the wrong magnetic order, or give one to a crystal that really has none."], "caution": "The crystal's structure or ground state is in some doubt; see the notes after the results.", "structure": {"cell": {"a": 7.715, "b": 7.965, "c": 13.52, "beta": 124.19}, "sites": [["K", "4e", 0.2777, 0.0705, 0.7508], ["Tc", "2a", 0, 0, 0], ["I", "4e", 0.1696, 0.501, 0.7408], ["I", "4e", 0.2216, 0.7128, 0.0288], ["I", "4e", 0.3259, 0.1943, 0.0361]], "relaxed_in": "r²SCAN+rVV10", "starting_structure": "a measured one from the Crystallography Open Database"}, "ground_state": {"method": "r²SCAN+rVV10", "program": "dft", "energy_above_hull_meV_per_atom": 0, "magnetic_order": "antiferromagnetic"}, "notes_on_the_results": {"notes": ["The anisotropy is not settled, since second variation comes out unstable, and self-consistent runs alone aren't made for an order of so low a symmetry. The finest k-mesh has 18 points, with a smearing of 0.05 eV. An unstable response may be the method's fault, or the calculated collinear order may be no minimum.", "The remaining notes are on the crystal's structure and ground state.", "An estimate puts this formula's other structure higher. It rests on a stored DFT result in the DFT code's r²SCAN, shifted by a fit to the scale of the DFT code's r²SCAN+rVV10. Only the shift depends on a structure that a learned potential relaxed.", "The ground state's band edges weren't searched for again with spin–orbit coupling, so its gap with that may be too wide."]}, "run_times": {"this_calculation": ["r²SCAN single point with force-theorem magnetic anisotropy, stopped by an error, 3 runs (18 atoms, 18 k-points, spin-polarised): 1.8 to 3.1 min each on 16 vCPUs (AMD EPYC), summing to 8.0 min.", "r²SCAN single point (18 atoms, 18 k-points, spin-polarised): 38 s on 16 vCPUs (AMD EPYC).", "pymatgen, Ewald sums of magnetic dipoles: 1 s on 4 vCPUs (AMD EPYC).", "Together these used 2.3 vCPU-hours."]}}